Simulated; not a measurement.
{"material": "amorphous La₀.₇Mg₀.₃O₁.₃₅ on 4H-SiC", "family": "amorphous insulators on GaN and silicon carbide", "design": {"channel": "4H-SiC", "host": "La", "guest": "Mg", "share": 0.3, "nitrogen": 0}, "what": "one periodic stack of amorphous La₀.₇Mg₀.₃O₁.₃₅ and 4H-SiC(0001), with two interfaces", "formula": "La28Mg12C120H24O66Si120", "method": "Quenched from the melt with the learned potential PET-MAD, and partly relaxed in r²SCAN with the channel's inner planes held. The barriers use this stack's line-up, HSE06 edges for the channel, and dielectric-dependent PBE0 edges for the vibrating glass. The channel is two mirrored halves, whose backs are capped with hydrogen and face each other across a gap.", "check_against_measurements": {"summary": "Barriers for holes were compared with 18 photoemission values from three groups, mostly of simple oxides on GaN. A change of insulator within one group's values was 0.63 eV off, against 1.03 eV for predicting no change, but among the metal oxides alone it was hardly better than predicting no change. Barriers for electrons failed the same check (1.6 eV off, no better than no change), and oxynitrides, the interface's own dipole and the other properties are unchecked.", "properties": {"barrier for holes": {"bar": "missed, with an error in a change of 0.63 eV, where 0.5 was allowed and predicting no change gives 1.03", "least_change_taken_as_resolved": "0.65 eV"}}, "failed": {"barrier for electrons": "an error in a change of 1.63 eV, against a bar of 0.50 and 1.60 for predicting no change"}}, "known_limit": "Against 12 measured cases on GaN and SiC, ten of this method's conduction edges were within about 0.8 eV, as often high as low. MgO's was about 3 eV too low, and that of an oxide of Al and Ti 1.5 eV too high. So a change in the barrier for electrons between insulators was no better than predicting none.", "caveats": ["By our own rule, a cell is partly crystallised if its cations' strongest Bragg peak is over half a perfect crystal's. Glassy ones have 0.15 to 0.4 of it, and some lie between.", "The hybrid's gaps of these glasses can miss those of real films by about 2 eV either way. Silica's is 9.9 eV against a measured 8.9 (Afanas'ev and Stesmans, 2000), and MgO's barriers on GaN are 2.3 eV for holes and 0.1 for electrons, against a measured 1.2 and 2.8 (Supardan and colleagues, 2019)."], "quench_ps": 13.8, "partly_crystallised": false, "strongest_bragg_peak_of_the_cations": 0.3, "barriers_ev": {"electrons": -0.649, "holes": 2.702}, "r2scan_gap_at_one_k_point_ev": 1.549, "largest_force_left_ev_angstrom": 0.203, "structure_from_learned_potential": {"lattice_angstrom": [[9.228, 5.328, 0.0], [-9.228, 5.328, 0.0], [0.0, 0.0, 46.904]], "sites_fractional": [["Si", 0.0003, 0.506, 0.5841], ["Si", 0.1653, 0.8348, 0.5849], ["Si", 0.0002, 0.0037, 0.5861], ["Si", 0.1661, 0.3361, 0.5863], ["Si", 0.3343, 0.6675, 0.5836], ["Si", 0.3343, 0.1665, 0.5853], ["Si", 0.4994, 0.5011, 0.5836], ["Si", 0.6716, 0.8388, 0.5839], ["Si", 0.4992, 0.9985, 0.5841], ["Si", 0.6681, 0.3349, 0.5832], ["Si", 0.8323, 0.6674, 0.5833], ["Si", 0.8348, 0.1697, 0.5857], ["C", 0.1688, 0.6706, 0.5709], ["C", 0.3329, 0.0001, 0.5713], ["C", 0.1675, 0.1691, 0.5723], ["C", 0.3324, 0.4995, 0.5711], ["C", 0.5017, 0.8343, 0.5706], ["C", 0.4998, 0.3342, 0.571], ["C", 0.6657, 0.6681, 0.5706], ["C", 0.8367, 0.0052, 0.5713], ["C", 0.6671, 0.1666, 0.5713], ["C", 0.8329, 0.5017, 0.57], ["C", 0.9999, 0.8363, 0.5715], ["C", 0.0004, 0.3361, 0.572], ["Si", 0.1671, 0.6676, 0.5306], ["Si", 0.333, 0.9999, 0.5308], ["Si", 0.1665, 0.167, 0.5314], ["Si", 0.3327, 0.4994, 0.5307], ["Si", 0.5002, 0.8335, 0.5305], ["Si", 0.4996, 0.3334, 0.5306], ["Si", 0.6662, 0.6668, 0.5304], ["Si", 0.8342, 0.0013, 0.5309], ["Si", 0.667, 0.1665, 0.5307], ["Si", 0.8333, 0.5002, 0.5302], ["Si", 0.0002, 0.8342, 0.5309], ["Si", 0.0, 0.3334, 0.5312], ["C", 0.1667, 0.5, 0.5173], ["C", 0.3333, 0.8333, 0.5173], ["C", 0.1667, 1.0, 0.5173], ["C", 0.3333, 0.3333, 0.5173], ["C", 0.5, 0.6667, 0.5173], ["C", 0.5, 0.1667, 0.5173], ["C", 0.6667, 0.5, 0.5173], ["C", 0.8333, 0.8333, 0.5173], ["C", 0.6667, 1.0, 0.5173], ["C", 0.8333, 0.3333, 0.5173], ["C", 0.0, 0.6667, 0.5173], ["C", 0.0, 0.1667, 0.5173], ["Si", 0.1667, 0.5, 0.4769], ["Si", 0.3333, 0.8333, 0.4769], ["Si", 0.1667, 1.0, 0.4769], ["Si", 0.3333, 0.3333, 0.4769], ["Si", 0.5, 0.6667, 0.4769], ["Si", 0.5, 0.1667, 0.4769], ["Si", 0.6667, 0.5, 0.4769], ["Si", 0.8333, 0.8333, 0.4769], ["Si", 0.6667, 1.0, 0.4769], ["Si", 0.8333, 0.3333, 0.4769], ["Si", 0.0, 0.6667, 0.4769], ["Si", 0.0, 0.1667, 0.4769], ["C", 0.1667, 0.6667, 0.4634], ["C", 0.3333, 0.0, 0.4634], ["C", 0.1667, 0.1667, 0.4634], ["C", 0.3333, 0.5, 0.4634], ["C", 0.5, 0.8333, 0.4634], ["C", 0.5, 0.3333, 0.4634], ["C", 0.6667, 0.6667, 0.4634], ["C", 0.8333, 0.0, 0.4634], ["C", 0.6667, 0.1667, 0.4634], ["C", 0.8333, 0.5, 0.4634], ["C", 0.0, 0.8333, 0.4634], ["C", 0.0, 0.3333, 0.4634], ["Si", 0.1667, 0.6667, 0.4232], ["Si", 0.3333, 0.0, 0.4232], ["Si", 0.1667, 0.1667, 0.4232], ["Si", 0.3333, 0.5, 0.4232], ["Si", 0.5, 0.8333, 0.4232], ["Si", 0.5, 0.3333, 0.4232], ["Si", 0.6667, 0.6667, 0.4232], ["Si", 0.8333, 0.0, 0.4232], ["Si", 0.6667, 0.1667, 0.4232], ["Si", 0.8333, 0.5, 0.4232], ["Si", 0.0, 0.8333, 0.4232], ["Si", 0.0, 0.3333, 0.4232], ["C", 1.0, 0.5, 0.4099], ["C", 0.1667, 0.8333, 0.4099], ["C", 0.0, 0.0, 0.4099], ["C", 0.1667, 0.3333, 0.4099], ["C", 0.3333, 0.6667, 0.4099], ["C", 0.3333, 0.1667, 0.4099], ["C", 0.5, 0.5, 0.4099], ["C", 0.6667, 0.8333, 0.4099], ["C", 0.5, 1.0, 0.4099], ["C", 0.6667, 0.3333, 0.4099], ["C", 0.8333, 0.6667, 0.4099], ["C", 0.8333, 0.1667, 0.4099], ["Si", 1.0, 0.5, 0.3695], ["Si", 0.1667, 0.8333, 0.3695], ["Si", 0.0, 0.0, 0.3695], ["Si", 0.1667, 0.3333, 0.3695], ["Si", 0.3333, 0.6667, 0.3695], ["Si", 0.3333, 0.1667, 0.3695], ["Si", 0.5, 0.5, 0.3695], ["Si", 0.6667, 0.8333, 0.3695], ["Si", 0.5, 1.0, 0.3695], ["Si", 0.6667, 0.3333, 0.3695], ["Si", 0.8333, 0.6667, 0.3695], ["Si", 0.8333, 0.1667, 0.3695], ["C", 0.1667, 0.6667, 0.3561], ["C", 0.3333, 0.0, 0.3561], ["C", 0.1667, 0.1667, 0.3561], ["C", 0.3333, 0.5, 0.3561], ["C", 0.5, 0.8333, 0.3561], ["C", 0.5, 0.3333, 0.3561], ["C", 0.6667, 0.6667, 0.3561], ["C", 0.8333, 0.0, 0.3561], ["C", 0.6667, 0.1667, 0.3561], ["C", 0.8333, 0.5, 0.3561], ["C", 0.0, 0.8333, 0.3561], ["C", 0.0, 0.3333, 0.3561], ["H", 0.1667, 0.6667, 0.3333], ["H", 0.3333, 0.0, 0.3333], ["H", 0.1667, 0.1667, 0.3333], ["H", 0.3333, 0.5, 0.3333], ["H", 0.5, 0.8333, 0.3333], ["H", 0.5, 0.3333, 0.3333], ["H", 0.6667, 0.6667, 0.3333], ["H", 0.8333, 0.0, 0.3333], ["H", 0.6667, 0.1667, 0.3333], ["H", 0.8333, 0.5, 0.3333], ["H", 0.0, 0.8333, 0.3333], ["H", 0.0, 0.3333, 0.3333], ["Si", 0.0048, 0.5005, 1.0], ["Si", 0.1644, 0.8376, 0.999], ["Si", 0.9951, 0.9982, 0.0018], ["Si", 0.1704, 0.3312, 0.9989], ["Si", 0.3339, 0.6636, 0.9982], ["Si", 0.3352, 0.1674, 0.0], ["Si", 0.5021, 0.4985, 0.9987], ["Si", 0.6635, 0.8344, 0.9997], ["Si", 0.4966, 0.0002, 0.9993], ["Si", 0.6647, 0.3301, 0.0018], ["Si", 0.8337, 0.6663, 0.9995], ["Si", 0.8344, 0.1683, 0.0004], ["C", 0.1689, 0.6697, 0.0121], ["C", 0.3324, 0.0002, 0.0133], ["C", 0.1664, 0.1648, 0.0132], ["C", 0.3348, 0.4987, 0.0126], ["C", 0.4972, 0.8327, 0.0126], ["C", 0.4998, 0.3333, 0.0139], ["C", 0.6672, 0.6678, 0.0124], ["C", 0.8297, 0.0, 0.0141], ["C", 0.6654, 0.164, 0.0137], ["C", 0.8353, 0.5001, 0.013], ["C", 0.9977, 0.832, 0.0138], ["C", 0.0035, 0.3335, 0.0131], ["Si", 0.1674, 0.6675, 0.053], ["Si", 0.3332, 0.9999, 0.0535], ["Si", 0.1669, 0.1667, 0.0536], ["Si", 0.3336, 0.4998, 0.0531], ["Si", 0.4993, 0.8331, 0.0532], ["Si", 0.4995, 0.3334, 0.0539], ["Si", 0.6667, 0.6669, 0.0532], ["Si", 0.8323, 0.9999, 0.054], ["Si", 0.6662, 0.1656, 0.0538], ["Si", 0.834, 0.5005, 0.0536], ["Si", 0.9996, 0.8327, 0.0538], ["Si", 0.0009, 0.3335, 0.0535], ["C", 0.1667, 0.5, 0.067], ["C", 0.3333, 0.8333, 0.067], ["C", 0.1667, 1.0, 0.067], ["C", 0.3333, 0.3333, 0.067], ["C", 0.5, 0.6667, 0.067], ["C", 0.5, 0.1667, 0.067], ["C", 0.6667, 0.5, 0.067], ["C", 0.8333, 0.8333, 0.067], ["C", 0.6667, 1.0, 0.067], ["C", 0.8333, 0.3333, 0.067], ["C", 0.0, 0.6667, 0.067], ["C", 0.0, 0.1667, 0.067], ["Si", 0.1667, 0.5, 0.1074], ["Si", 0.3333, 0.8333, 0.1074], ["Si", 0.1667, 1.0, 0.1074], ["Si", 0.3333, 0.3333, 0.1074], ["Si", 0.5, 0.6667, 0.1074], ["Si", 0.5, 0.1667, 0.1074], ["Si", 0.6667, 0.5, 0.1074], ["Si", 0.8333, 0.8333, 0.1074], ["Si", 0.6667, 1.0, 0.1074], ["Si", 0.8333, 0.3333, 0.1074], ["Si", 0.0, 0.6667, 0.1074], ["Si", 0.0, 0.1667, 0.1074], ["C", 0.1667, 0.6667, 0.1208], ["C", 0.3333, 0.0, 0.1208], ["C", 0.1667, 0.1667, 0.1208], ["C", 0.3333, 0.5, 0.1208], ["C", 0.5, 0.8333, 0.1208], ["C", 0.5, 0.3333, 0.1208], ["C", 0.6667, 0.6667, 0.1208], ["C", 0.8333, 0.0, 0.1208], ["C", 0.6667, 0.1667, 0.1208], ["C", 0.8333, 0.5, 0.1208], ["C", 0.0, 0.8333, 0.1208], ["C", 0.0, 0.3333, 0.1208], ["Si", 0.1667, 0.6667, 0.1611], ["Si", 0.3333, 0.0, 0.1611], ["Si", 0.1667, 0.1667, 0.1611], ["Si", 0.3333, 0.5, 0.1611], ["Si", 0.5, 0.8333, 0.1611], ["Si", 0.5, 0.3333, 0.1611], ["Si", 0.6667, 0.6667, 0.1611], ["Si", 0.8333, 0.0, 0.1611], ["Si", 0.6667, 0.1667, 0.1611], ["Si", 0.8333, 0.5, 0.1611], ["Si", 0.0, 0.8333, 0.1611], ["Si", 0.0, 0.3333, 0.1611], ["C", 1.0, 0.5, 0.1743], ["C", 0.1667, 0.8333, 0.1743], ["C", 0.0, 0.0, 0.1743], ["C", 0.1667, 0.3333, 0.1743], ["C", 0.3333, 0.6667, 0.1743], ["C", 0.3333, 0.1667, 0.1743], ["C", 0.5, 0.5, 0.1743], ["C", 0.6667, 0.8333, 0.1743], ["C", 0.5, 1.0, 0.1743], ["C", 0.6667, 0.3333, 0.1743], ["C", 0.8333, 0.6667, 0.1743], ["C", 0.8333, 0.1667, 0.1743], ["Si", 1.0, 0.5, 0.2147], ["Si", 0.1667, 0.8333, 0.2147], ["Si", 0.0, 0.0, 0.2147], ["Si", 0.1667, 0.3333, 0.2147], ["Si", 0.3333, 0.6667, 0.2147], ["Si", 0.3333, 0.1667, 0.2147], ["Si", 0.5, 0.5, 0.2147], ["Si", 0.6667, 0.8333, 0.2147], ["Si", 0.5, 1.0, 0.2147], ["Si", 0.6667, 0.3333, 0.2147], ["Si", 0.8333, 0.6667, 0.2147], ["Si", 0.8333, 0.1667, 0.2147], ["C", 0.1667, 0.6667, 0.2282], ["C", 0.3333, 0.0, 0.2282], ["C", 0.1667, 0.1667, 0.2282], ["C", 0.3333, 0.5, 0.2282], ["C", 0.5, 0.8333, 0.2282], ["C", 0.5, 0.3333, 0.2282], ["C", 0.6667, 0.6667, 0.2282], ["C", 0.8333, 0.0, 0.2282], ["C", 0.6667, 0.1667, 0.2282], ["C", 0.8333, 0.5, 0.2282], ["C", 0.0, 0.8333, 0.2282], ["C", 0.0, 0.3333, 0.2282], ["H", 0.1667, 0.6667, 0.251], ["H", 0.3333, 0.0, 0.251], ["H", 0.1667, 0.1667, 0.251], ["H", 0.3333, 0.5, 0.251], ["H", 0.5, 0.8333, 0.251], ["H", 0.5, 0.3333, 0.251], ["H", 0.6667, 0.6667, 0.251], ["H", 0.8333, 0.0, 0.251], ["H", 0.6667, 0.1667, 0.251], ["H", 0.8333, 0.5, 0.251], ["H", 0.0, 0.8333, 0.251], ["H", 0.0, 0.3333, 0.251], ["Mg", 0.6823, 0.3521, 0.6937], ["O", 0.1165, 0.6002, 0.8011], ["O", 0.3126, 0.9112, 0.6957], ["La", 0.8257, 0.9951, 0.6593], ["O", 0.0821, 0.6723, 0.8989], ["O", 0.6785, 0.843, 0.6186], ["O", 0.2032, 0.5916, 0.6834], ["O", 0.1602, 0.8541, 0.9643], ["O", 0.6695, 0.3358, 0.6182], ["O", 0.987, 0.7987, 0.7984], ["Mg", 0.13, 0.5292, 0.886], ["La", 0.4569, 0.8231, 0.7203], ["O", 0.0169, 0.2521, 0.75], ["O", 0.6886, 0.1816, 0.6765], ["La", 0.0246, 0.3295, 0.7963], ["O", 0.6331, 0.4628, 0.7979], ["La", 0.8072, 0.1958, 0.7211], ["La", 0.3254, 0.8244, 0.6509], ["O", 0.3403, 0.1671, 0.6201], ["O", 0.4804, 0.9437, 0.7629], ["O", 0.1685, 0.3423, 0.6215], ["O", 0.7719, 0.4093, 0.9126], ["La", 0.3711, 0.0469, 0.8595], ["O", 0.7654, 0.0283, 0.8497], ["Mg", 0.6523, 0.1677, 0.6364], ["La", 0.8758, 0.892, 0.8272], ["O", 0.7463, 0.9508, 0.7177], ["O", 0.3076, 0.2647, 0.9061], ["O", 0.061, 0.1429, 0.8147], ["La", 0.3743, 0.4922, 0.9272], ["O", 0.8128, 0.648, 0.8484], ["O", 0.3174, 0.4623, 0.8631], ["La", 0.1386, 0.2466, 0.8663], ["O", 0.8367, 0.1722, 0.9652], ["O", 0.6651, 0.3279, 0.9672], ["La", 0.2274, 0.8409, 0.7804], ["O", 0.3227, 0.2154, 0.8415], ["O", 0.597, 0.5968, 0.8957], ["La", 0.9213, 0.9385, 0.7493], ["O", 0.3219, 0.0097, 0.9078], ["La", 0.862, 0.6549, 0.8957], ["O", 0.1245, 0.9123, 0.7408], ["Mg", 0.6745, 0.4982, 0.6359], ["O", 0.6653, 0.8449, 0.9642], ["Mg", 0.0077, 0.3286, 0.9468], ["Mg", 0.6691, 0.0155, 0.9475], ["La", 0.3124, 0.6252, 0.8312], ["O", 0.894, 0.4598, 0.6987], ["O", 0.3723, 0.1694, 0.7755], ["Mg", 0.8183, 0.8248, 0.9478], ["O", 0.3412, 0.17, 0.9651], ["O", 0.2145, 0.6832, 0.742], ["La", 0.3497, 0.1213, 0.7258], ["O", 0.1712, 0.325, 0.9637], ["O", 0.0043, 0.4939, 0.9647], ["La", 0.0046, 0.4037, 0.6563], ["O", 0.9871, 0.2208, 0.6858], ["O", 0.1581, 0.8357, 0.6204], ["O", 0.0019, 0.5222, 0.6181], ["O", 0.5921, 0.446, 0.6734], ["La", 0.0682, 0.702, 0.7103], ["La", 0.6167, 0.8247, 0.8828], ["La", 0.6657, 0.6649, 0.6999], ["O", 0.7522, 0.8906, 0.787], ["Mg", 0.8326, 0.4868, 0.9511], ["O", 0.5667, 0.7048, 0.8323], ["O", 0.4586, 0.6064, 0.7328], ["O", 0.7674, 0.6959, 0.7442], ["O", 0.7613, 0.2633, 0.792], ["La", 0.2122, 0.4276, 0.7212], ["O", 0.8351, 0.6637, 0.9637], ["La", 0.5214, 0.2271, 0.9284], ["O", 0.9938, 0.9988, 0.6213], ["La", 0.5328, 0.4584, 0.8525], ["O", 0.2907, 0.2777, 0.7028], ["O", 0.644, 0.038, 0.9075], ["La", 0.3174, 0.3023, 0.6523], ["O", 0.5034, 0.505, 0.6198], ["Mg", 0.9831, 0.8248, 0.6375], ["O", 0.4972, 0.0052, 0.9639], ["O", 0.0303, 0.4079, 0.8499], ["La", 0.8815, 0.5552, 0.8114], ["La", 0.1495, 0.0576, 0.9332], ["O", 0.8846, 0.8814, 0.9082], ["O", 0.5483, 0.7702, 0.6731], ["La", 0.571, 0.6214, 0.7779], ["Mg", 0.5937, 0.2875, 0.7742], ["O", 0.0488, 0.34, 0.9061], ["O", 0.4986, 0.9958, 0.6193], ["O", 0.6082, 0.268, 0.7318], ["Mg", 0.516, 0.6836, 0.6356], ["O", 0.586, 0.2468, 0.866], ["O", 0.3591, 0.6933, 0.8922], ["O", 0.5065, 0.4932, 0.9641], ["O", 0.9773, 0.9878, 0.9672], ["La", 0.7961, 0.2436, 0.8792], ["La", 0.285, 0.7963, 0.9309], ["O", 0.829, 0.1707, 0.6212], ["O", 0.3358, 0.6562, 0.9633], ["O", 0.3442, 0.6683, 0.6186], ["O", 0.8272, 0.6643, 0.6181], ["Mg", 0.2756, 0.2386, 0.8018], ["La", 0.6252, 0.0068, 0.8035], ["O", 0.3918, 0.891, 0.8254], ["O", 0.896, 0.8159, 0.6754], ["O", 0.3038, 0.4435, 0.7973]]}, "structure_after_r2scan": {"lattice_angstrom": [[9.228, 5.328, 0.0], [-9.228, 5.328, 0.0], [0.0, 0.0, 46.904]], "sites_fractional": [["Si", 0.0006, 0.5057, 0.5844], ["Si", 0.1625, 0.8344, 0.5846], ["Si", 0.0005, 0.0047, 0.586], ["Si", 0.1635, 0.3371, 0.5851], ["Si", 0.3346, 0.6666, 0.5833], ["Si", 0.3355, 0.1663, 0.5851], ["Si", 0.497, 0.4984, 0.5841], ["Si", 0.6699, 0.8368, 0.5844], ["Si", 0.4967, 0.9964, 0.5841], ["Si", 0.6677, 0.3336, 0.5834], ["Si", 0.829, 0.6648, 0.5835], ["Si", 0.8323, 0.1679, 0.5854], ["C", 0.1683, 0.6703, 0.5711], ["C", 0.3312, 0.9988, 0.5712], ["C", 0.1674, 0.1694, 0.5724], ["C", 0.3314, 0.4989, 0.5709], ["C", 0.5014, 0.8338, 0.5706], ["C", 0.5002, 0.3336, 0.5711], ["C", 0.6637, 0.6667, 0.5708], ["C", 0.8354, 0.0037, 0.5716], ["C", 0.6648, 0.1649, 0.5713], ["C", 0.8328, 0.5009, 0.5703], ["C", 0.9969, 0.8352, 0.5716], ["C", 0.9974, 0.3352, 0.5716], ["Si", 0.1671, 0.6676, 0.5307], ["Si", 0.3328, 0.9995, 0.5308], ["Si", 0.1666, 0.167, 0.5313], ["Si", 0.3329, 0.4994, 0.5306], ["Si", 0.5004, 0.8335, 0.5305], ["Si", 0.4998, 0.3334, 0.5307], ["Si", 0.6657, 0.6664, 0.5306], ["Si", 0.834, 0.0009, 0.531], ["Si", 0.6665, 0.1661, 0.5308], ["Si", 0.8332, 0.5, 0.5304], ["Si", 0.9995, 0.8339, 0.5309], ["Si", 0.9992, 0.3333, 0.531], ["C", 0.1667, 0.5, 0.5173], ["C", 0.3333, 0.8333, 0.5173], ["C", 0.1667, 1.0, 0.5173], ["C", 0.3333, 0.3333, 0.5173], ["C", 0.5, 0.6667, 0.5173], ["C", 0.5, 0.1667, 0.5173], ["C", 0.6667, 0.5, 0.5173], ["C", 0.8333, 0.8333, 0.5173], ["C", 0.6667, 1.0, 0.5173], ["C", 0.8333, 0.3333, 0.5173], ["C", 0.0, 0.6667, 0.5173], ["C", 0.0, 0.1667, 0.5173], ["Si", 0.1667, 0.5, 0.4769], ["Si", 0.3333, 0.8333, 0.4769], ["Si", 0.1667, 1.0, 0.4769], ["Si", 0.3333, 0.3333, 0.4769], ["Si", 0.5, 0.6667, 0.4769], ["Si", 0.5, 0.1667, 0.4769], ["Si", 0.6667, 0.5, 0.4769], ["Si", 0.8333, 0.8333, 0.4769], ["Si", 0.6667, 1.0, 0.4769], ["Si", 0.8333, 0.3333, 0.4769], ["Si", 0.0, 0.6667, 0.4769], ["Si", 0.0, 0.1667, 0.4769], ["C", 0.1667, 0.6667, 0.4634], ["C", 0.3333, 0.0, 0.4634], ["C", 0.1667, 0.1667, 0.4634], ["C", 0.3333, 0.5, 0.4634], ["C", 0.5, 0.8333, 0.4634], ["C", 0.5, 0.3333, 0.4634], ["C", 0.6667, 0.6667, 0.4634], ["C", 0.8333, 0.0, 0.4634], ["C", 0.6667, 0.1667, 0.4634], ["C", 0.8333, 0.5, 0.4634], ["C", 0.0, 0.8333, 0.4634], ["C", 0.0, 0.3333, 0.4634], ["Si", 0.1667, 0.6667, 0.4232], ["Si", 0.3333, 0.0, 0.4232], ["Si", 0.1667, 0.1667, 0.4232], ["Si", 0.3333, 0.5, 0.4232], ["Si", 0.5, 0.8333, 0.4232], ["Si", 0.5, 0.3333, 0.4232], ["Si", 0.6667, 0.6667, 0.4232], ["Si", 0.8333, 0.0, 0.4232], ["Si", 0.6667, 0.1667, 0.4232], ["Si", 0.8333, 0.5, 0.4232], ["Si", 0.0, 0.8333, 0.4232], ["Si", 0.0, 0.3333, 0.4232], ["C", 1.0, 0.5, 0.4099], ["C", 0.1667, 0.8333, 0.4099], ["C", 0.0, 0.0, 0.4099], ["C", 0.1667, 0.3333, 0.4099], ["C", 0.3333, 0.6667, 0.4099], ["C", 0.3333, 0.1667, 0.4099], ["C", 0.5, 0.5, 0.4099], ["C", 0.6667, 0.8333, 0.4099], ["C", 0.5, 1.0, 0.4099], ["C", 0.6667, 0.3333, 0.4099], ["C", 0.8333, 0.6667, 0.4099], ["C", 0.8333, 0.1667, 0.4099], ["Si", 1.0, 0.5, 0.3695], ["Si", 0.1667, 0.8333, 0.3695], ["Si", 0.0, 0.0, 0.3695], ["Si", 0.1667, 0.3333, 0.3695], ["Si", 0.3333, 0.6667, 0.3695], ["Si", 0.3333, 0.1667, 0.3695], ["Si", 0.5, 0.5, 0.3695], ["Si", 0.6667, 0.8333, 0.3695], ["Si", 0.5, 1.0, 0.3695], ["Si", 0.6667, 0.3333, 0.3695], ["Si", 0.8333, 0.6667, 0.3695], ["Si", 0.8333, 0.1667, 0.3695], ["C", 0.1667, 0.6667, 0.3561], ["C", 0.3333, 0.0, 0.3561], ["C", 0.1667, 0.1667, 0.3561], ["C", 0.3333, 0.5, 0.3561], ["C", 0.5, 0.8333, 0.3561], ["C", 0.5, 0.3333, 0.3561], ["C", 0.6667, 0.6667, 0.3561], ["C", 0.8333, 0.0, 0.3561], ["C", 0.6667, 0.1667, 0.3561], ["C", 0.8333, 0.5, 0.3561], ["C", 0.0, 0.8333, 0.3561], ["C", 0.0, 0.3333, 0.3561], ["H", 0.1667, 0.6667, 0.3333], ["H", 0.3333, 0.0, 0.3333], ["H", 0.1667, 0.1667, 0.3333], ["H", 0.3333, 0.5, 0.3333], ["H", 0.5, 0.8333, 0.3333], ["H", 0.5, 0.3333, 0.3333], ["H", 0.6667, 0.6667, 0.3333], ["H", 0.8333, 0.0, 0.3333], ["H", 0.6667, 0.1667, 0.3333], ["H", 0.8333, 0.5, 0.3333], ["H", 0.0, 0.8333, 0.3333], ["H", 0.0, 0.3333, 0.3333], ["Si", 0.0034, 0.4995, 0.9997], ["Si", 0.1642, 0.8376, 0.9995], ["Si", 0.9955, 0.9977, 0.0017], ["Si", 0.1715, 0.3306, 0.9993], ["Si", 0.3347, 0.6631, 0.9981], ["Si", 0.3357, 0.1664, 0.0006], ["Si", 0.503, 0.4976, 0.9991], ["Si", 0.6651, 0.8324, 0.9994], ["Si", 0.4968, 0.999, 0.9995], ["Si", 0.6676, 0.3314, 0.0013], ["Si", 0.8341, 0.6642, 0.9994], ["Si", 0.8339, 0.1666, 0.0004], ["C", 0.1688, 0.6688, 0.0117], ["C", 0.3329, 0.9993, 0.0136], ["C", 0.1669, 0.1641, 0.0133], ["C", 0.3356, 0.4985, 0.0126], ["C", 0.4985, 0.8318, 0.0123], ["C", 0.5016, 0.3328, 0.0138], ["C", 0.6679, 0.6666, 0.0124], ["C", 0.8302, 0.9991, 0.014], ["C", 0.6658, 0.164, 0.0135], ["C", 0.836, 0.4996, 0.0132], ["C", 0.9973, 0.8312, 0.0138], ["C", 0.0035, 0.3328, 0.0128], ["Si", 0.1673, 0.6673, 0.0529], ["Si", 0.3333, 0.9997, 0.0536], ["Si", 0.1668, 0.1664, 0.0537], ["Si", 0.3337, 0.4998, 0.0531], ["Si", 0.4996, 0.8329, 0.0531], ["Si", 0.5, 0.3333, 0.0538], ["Si", 0.6669, 0.6668, 0.0532], ["Si", 0.8322, 0.9996, 0.0539], ["Si", 0.6662, 0.1656, 0.0537], ["Si", 0.834, 0.5003, 0.0536], ["Si", 0.9993, 0.8325, 0.0538], ["Si", 0.0008, 0.3332, 0.0534], ["C", 0.1667, 0.5, 0.067], ["C", 0.3333, 0.8333, 0.067], ["C", 0.1667, 1.0, 0.067], ["C", 0.3333, 0.3333, 0.067], ["C", 0.5, 0.6667, 0.067], ["C", 0.5, 0.1667, 0.067], ["C", 0.6667, 0.5, 0.067], ["C", 0.8333, 0.8333, 0.067], ["C", 0.6667, 1.0, 0.067], ["C", 0.8333, 0.3333, 0.067], ["C", 0.0, 0.6667, 0.067], ["C", 0.0, 0.1667, 0.067], ["Si", 0.1667, 0.5, 0.1074], ["Si", 0.3333, 0.8333, 0.1074], ["Si", 0.1667, 1.0, 0.1074], ["Si", 0.3333, 0.3333, 0.1074], ["Si", 0.5, 0.6667, 0.1074], ["Si", 0.5, 0.1667, 0.1074], ["Si", 0.6667, 0.5, 0.1074], ["Si", 0.8333, 0.8333, 0.1074], ["Si", 0.6667, 1.0, 0.1074], ["Si", 0.8333, 0.3333, 0.1074], ["Si", 0.0, 0.6667, 0.1074], ["Si", 0.0, 0.1667, 0.1074], ["C", 0.1667, 0.6667, 0.1208], ["C", 0.3333, 0.0, 0.1208], ["C", 0.1667, 0.1667, 0.1208], ["C", 0.3333, 0.5, 0.1208], ["C", 0.5, 0.8333, 0.1208], ["C", 0.5, 0.3333, 0.1208], ["C", 0.6667, 0.6667, 0.1208], ["C", 0.8333, 0.0, 0.1208], ["C", 0.6667, 0.1667, 0.1208], ["C", 0.8333, 0.5, 0.1208], ["C", 0.0, 0.8333, 0.1208], ["C", 0.0, 0.3333, 0.1208], ["Si", 0.1667, 0.6667, 0.1611], ["Si", 0.3333, 0.0, 0.1611], ["Si", 0.1667, 0.1667, 0.1611], ["Si", 0.3333, 0.5, 0.1611], ["Si", 0.5, 0.8333, 0.1611], ["Si", 0.5, 0.3333, 0.1611], ["Si", 0.6667, 0.6667, 0.1611], ["Si", 0.8333, 0.0, 0.1611], ["Si", 0.6667, 0.1667, 0.1611], ["Si", 0.8333, 0.5, 0.1611], ["Si", 0.0, 0.8333, 0.1611], ["Si", 0.0, 0.3333, 0.1611], ["C", 1.0, 0.5, 0.1743], ["C", 0.1667, 0.8333, 0.1743], ["C", 0.0, 0.0, 0.1743], ["C", 0.1667, 0.3333, 0.1743], ["C", 0.3333, 0.6667, 0.1743], ["C", 0.3333, 0.1667, 0.1743], ["C", 0.5, 0.5, 0.1743], ["C", 0.6667, 0.8333, 0.1743], ["C", 0.5, 1.0, 0.1743], ["C", 0.6667, 0.3333, 0.1743], ["C", 0.8333, 0.6667, 0.1743], ["C", 0.8333, 0.1667, 0.1743], ["Si", 1.0, 0.5, 0.2147], ["Si", 0.1667, 0.8333, 0.2147], ["Si", 0.0, 0.0, 0.2147], ["Si", 0.1667, 0.3333, 0.2147], ["Si", 0.3333, 0.6667, 0.2147], ["Si", 0.3333, 0.1667, 0.2147], ["Si", 0.5, 0.5, 0.2147], ["Si", 0.6667, 0.8333, 0.2147], ["Si", 0.5, 1.0, 0.2147], ["Si", 0.6667, 0.3333, 0.2147], ["Si", 0.8333, 0.6667, 0.2147], ["Si", 0.8333, 0.1667, 0.2147], ["C", 0.1667, 0.6667, 0.2282], ["C", 0.3333, 0.0, 0.2282], ["C", 0.1667, 0.1667, 0.2282], ["C", 0.3333, 0.5, 0.2282], ["C", 0.5, 0.8333, 0.2282], ["C", 0.5, 0.3333, 0.2282], ["C", 0.6667, 0.6667, 0.2282], ["C", 0.8333, 0.0, 0.2282], ["C", 0.6667, 0.1667, 0.2282], ["C", 0.8333, 0.5, 0.2282], ["C", 0.0, 0.8333, 0.2282], ["C", 0.0, 0.3333, 0.2282], ["H", 0.1667, 0.6667, 0.251], ["H", 0.3333, 0.0, 0.251], ["H", 0.1667, 0.1667, 0.251], ["H", 0.3333, 0.5, 0.251], ["H", 0.5, 0.8333, 0.251], ["H", 0.5, 0.3333, 0.251], ["H", 0.6667, 0.6667, 0.251], ["H", 0.8333, 0.0, 0.251], ["H", 0.6667, 0.1667, 0.251], ["H", 0.8333, 0.5, 0.251], ["H", 0.0, 0.8333, 0.251], ["H", 0.0, 0.3333, 0.251], ["Mg", 0.6996, 0.35, 0.6951], ["O", 0.0909, 0.5974, 0.8001], ["O", 0.3222, 0.9147, 0.6943], ["La", 0.8086, 0.9888, 0.6606], ["O", 0.0453, 0.6325, 0.9059], ["O", 0.6756, 0.8389, 0.6193], ["O", 0.1907, 0.5895, 0.6816], ["O", 0.1591, 0.8568, 0.9649], ["O", 0.6718, 0.3332, 0.6185], ["O", 0.0023, 0.8402, 0.7946], ["Mg", 0.121, 0.521, 0.8879], ["La", 0.4607, 0.8244, 0.7193], ["O", 0.0204, 0.252, 0.7494], ["O", 0.7108, 0.1857, 0.676], ["La", 0.0237, 0.3394, 0.7961], ["O", 0.6027, 0.4536, 0.7959], ["La", 0.7921, 0.1902, 0.7296], ["La", 0.309, 0.8097, 0.6487], ["O", 0.3417, 0.1633, 0.6198], ["O", 0.4911, 0.9501, 0.7627], ["O", 0.1558, 0.3434, 0.6202], ["O", 0.7444, 0.4003, 0.9084], ["La", 0.3715, 0.0457, 0.8592], ["O", 0.7644, 0.0256, 0.8503], ["Mg", 0.6448, 0.1615, 0.6365], ["La", 0.8813, 0.9103, 0.8274], ["O", 0.7486, 0.9546, 0.7192], ["O", 0.3256, 0.2683, 0.9068], ["O", 0.0633, 0.1539, 0.8154], ["La", 0.3764, 0.4863, 0.9287], ["O", 0.8132, 0.6515, 0.8413], ["O", 0.3257, 0.4685, 0.8647], ["La", 0.1479, 0.2523, 0.8665], ["O", 0.835, 0.168, 0.9651], ["O", 0.675, 0.3336, 0.9666], ["La", 0.2383, 0.8581, 0.7785], ["O", 0.3308, 0.2228, 0.8411], ["O", 0.6058, 0.6195, 0.8935], ["La", 0.9261, 0.938, 0.7514], ["O", 0.312, 0.9965, 0.9073], ["La", 0.8553, 0.6532, 0.8909], ["O", 0.1221, 0.9089, 0.7377], ["Mg", 0.6636, 0.4894, 0.636], ["O", 0.6691, 0.8402, 0.9638], ["Mg", 0.0084, 0.3247, 0.9479], ["Mg", 0.6678, 0.0086, 0.9478], ["La", 0.2912, 0.6241, 0.8326], ["O", 0.9065, 0.4363, 0.7074], ["O", 0.357, 0.153, 0.7745], ["Mg", 0.825, 0.8216, 0.9472], ["O", 0.3417, 0.1688, 0.9657], ["O", 0.22, 0.6925, 0.7417], ["La", 0.3453, 0.1202, 0.7225], ["O", 0.1749, 0.3248, 0.964], ["O", 0.0027, 0.4918, 0.9643], ["La", 0.9792, 0.384, 0.6554], ["O", 0.0196, 0.2149, 0.6778], ["O", 0.15, 0.836, 0.6201], ["O", 0.006, 0.5227, 0.6187], ["O", 0.651, 0.4758, 0.6763], ["La", 0.0706, 0.6953, 0.7095], ["La", 0.5911, 0.8208, 0.8807], ["La", 0.6722, 0.6626, 0.702], ["O", 0.7524, 0.9059, 0.7887], ["Mg", 0.8382, 0.4909, 0.9471], ["O", 0.5464, 0.702, 0.8314], ["O", 0.4537, 0.6041, 0.7327], ["O", 0.7702, 0.6855, 0.7502], ["O", 0.7606, 0.2617, 0.7837], ["La", 0.203, 0.4216, 0.7169], ["O", 0.8354, 0.6599, 0.9637], ["La", 0.5175, 0.2112, 0.9311], ["O", 0.0018, 0.0067, 0.6219], ["La", 0.532, 0.4703, 0.8489], ["O", 0.2982, 0.2826, 0.7003], ["O", 0.6415, 0.0377, 0.9077], ["La", 0.2237, 0.2254, 0.65], ["O", 0.4983, 0.4989, 0.6199], ["Mg", 0.9718, 0.821, 0.6373], ["O", 0.4962, 0.0021, 0.964], ["O", 0.0439, 0.4066, 0.8505], ["La", 0.8664, 0.5899, 0.7968], ["La", 0.1493, 0.0601, 0.9334], ["O", 0.9146, 0.8804, 0.9084], ["O", 0.5531, 0.7629, 0.6743], ["La", 0.5494, 0.6271, 0.7786], ["Mg", 0.5762, 0.2795, 0.773], ["O", 0.0536, 0.3336, 0.9074], ["O", 0.4928, 0.9896, 0.6195], ["O", 0.5974, 0.2593, 0.731], ["Mg", 0.5128, 0.6737, 0.6364], ["O", 0.6026, 0.1991, 0.8509], ["O", 0.3344, 0.7022, 0.8871], ["O", 0.5079, 0.4916, 0.9644], ["O", 0.9778, 0.9888, 0.9671], ["La", 0.7962, 0.2374, 0.8788], ["La", 0.2632, 0.7827, 0.9321], ["O", 0.8231, 0.1665, 0.621], ["O", 0.3368, 0.6553, 0.9628], ["O", 0.347, 0.6671, 0.6183], ["O", 0.8202, 0.6586, 0.6184], ["Mg", 0.2748, 0.2401, 0.8013], ["La", 0.6228, 0.024, 0.8063], ["O", 0.3772, 0.8869, 0.824], ["O", 0.8975, 0.8247, 0.6761], ["O", 0.2991, 0.4477, 0.7982]]}, "definitions": "The barrier for holes is the channel's valence edge less the insulator's, and that for electrons is the insulator's conduction edge less the channel's. By our own rule, the glass's valence edge passes over one filled level for every 20 anions, which in oxides usually puts it 0.2 to 0.7 eV under the highest, and with nitrogen can put it further. Its conduction edge passes over up to as many empty levels that are spread over fewer than ten atoms.", "run_times": ["r²SCAN and HSE06 on the channel's crystal (8 atoms): 8 s on 16 vCPUs (Intel Xeon).", "melt, quench and vibrations of the glass with PET-MAD, 6 runs (101 atoms): 1,826 to 1,907 s each on 4 vCPUs (AMD EPYC).", "r²SCAN relaxation of the glass in the DFT code, 6 runs (101 atoms): 114 to 884 s each on 16 vCPUs (AMD EPYC, Intel Xeon).", "levels of the glass in the DFT code, once with HSE06 and twice with dielectric-dependent PBE0, 6 runs (101 atoms): 288 to 979 s each on 16 vCPUs (AMD EPYC, Intel Xeon).", "melt and quench of the insulator on the channel with PET-MAD, 10 runs (274 atoms): 724 to 2,111 s each on 16 vCPUs (AMD EPYC, Intel Xeon).", "r²SCAN relaxation of the stack in the DFT code, 10 runs (370 atoms): 243 to 831 s each on 16 vCPUs (AMD EPYC, Intel Xeon)."]}